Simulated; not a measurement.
{"formula": "Zn2BeO3", "space_group": "Imm2", "property": "point defect", "of": {"defect": "interstitial Be"}, "method": {"name": "HSE06 supercell at one k-point, with the atoms held where r²SCAN left them after a search in PBEsol, and corrected for its size", "program": "VASP 6.6.1, with our DFT code for the band gap and the permittivities, and pydefect 0.10.1 for the correction", "known_error": "This sort of defect wasn't checked systematically, but donors' levels deeper than 0.1 eV were 0.3 eV from measured ones on average, and anion vacancies' 0.5 eV."}, "notes": ["Charges from +2 to 0 were calculated, in a supercell of 96 atoms whose images lie 10.6 Å apart. There, at one mean-value k-point, away from Γ, VASP relaxed six defect structures with PBEsol, and then, with r²SCAN, the best at each charge that the defect held. A relaxation stops, often at its first step in the second functional, once it is predicted to gain under 4 meV more in the first or 8 meV in the second, and that gain is counted. One that runs out of steps may have up to 50 meV left. The size correction (after Kumagai and Oba) uses a static permittivity of 8.0 to 10.5 by axis.", "Only its likeliest places were calculated, so a lower one may have been missed. Only the nearest neighbours are listed, so longer bonds may be left out.", "The remaining notes are on the crystal's structure and ground state.", "The gap of an oxide of Zn, Cd, In or tetravalent Sn in r²SCAN is often half the real one."], "caution": "Some of these results are doubtful; see the notes after them.", "values": {"host_band_gap_eV": 3.57, "stable_charges": [2, 1, 0], "further_charges_may_be_stable": true, "transition_levels": [{"charges": "+2/+1", "above_valence_band_eV": 3.35, "below_conduction_band_eV": 0.22, "kind": "shallow donor"}, {"charges": "+1/0", "above_valence_band_eV": 3.52, "below_conduction_band_eV": 0.06, "kind": "shallow donor"}]}, "structure": {"cell": {"a": 2.985, "b": 9.104, "c": 4.371}, "sites": [["Zn", "4d", 0, 0.3382, 0], ["Be", "2a", 0, 0, 0.0028], ["O", "2b", 0, 0.5, 0.298], ["O", "4d", 0, 0.1483, 0.2114]], "relaxed_in": "r²SCAN", "starting_structure": "a calculated one from the Alexandria database"}, "ground_state": {"method": "r²SCAN", "program": "our DFT code", "energy_above_hull_meV_per_atom": 64, "magnetic_order": "none"}, "notes_on_the_results": {"notes": ["VASP then ran HSE06 on two of the defect's structures and on the perfect cell, with the atoms held. Those are the states that were stable in r²SCAN or might become so, and the hybrid hasn't tested any other charge. The valence-band top is the perfect cell's highest level, moved by r²SCAN's step from its k-point to the true top, and the gap of 3.6 eV is HSE06's by our DFT code.", "As the Fermi level rises through the gap, the defect's charge goes from +2 to +1, then 0. (+2/+1) is shallow: no deeper state of its electron was found, and a hydrogen-like model with a calculated band mass of 0.32 free-electron masses binds it by roughly 0.22 eV. (+1/0) is shallow: no deeper state of its electron was found, and a hydrogen-like model with a calculated band mass of 0.32 free-electron masses binds it by roughly 0.055 eV. No negative state was found to be stable in the gap.", "Counting from the valence-band top, the study from r²SCAN's energies, in the same gap, has (+2/+1) shallow, about 0.22 eV from the conduction-band bottom by a hydrogen-like model; (+1/0) shallow, about 0.055 eV from the conduction-band bottom by a hydrogen-like model.", "At a charge of +2, it has 4 O at 1.60 to 1.71 Å.", "In HSE06 some of the charge is in a band at a charge of +1, so that state is left out.", "No run was made at a negative charge, since the search stops where PBEsol shows no level of the defect's own for more electrons, so such a state isn't ruled out.", "These further numbers aren't settled. A state at a charge of +1 isn't counted, since some of the charge is in a band. If it is counted, then by HSE06's own states, at +2 and +1, (+2/+1) lies 0.10 eV below the conduction-band bottom. The energy of so spread an electron depends on the cell. At its one k-point, the perfect crystal's lowest empty level lies 0.66 eV above the conduction-band bottom, and the electron gains up to 0.14 eV by exchange with itself.", "A shallow level's depth isn't the hybrid's own, since the model takes its mass and permittivity from the study in r²SCAN. HSE06 often makes so wide a gap too narrow, by a few tenths of an eV or, in the widest, by over 2 eV, so levels may lie further from one edge or both than is given, and one just inside the true gap may be missed."]}, "run_times": {"this_property": ["Our DFT code, r²SCAN single point (6 atoms, 144 k-points): 5 s on 4 vCPUs (Intel Xeon 6975P-C).", "Our DFT code, HSE06 single point (6 atoms, 144 k-points): 10 s on 16 vCPUs (AMD EPYC).", "Our DFT code, r²SCAN single point with band energies (6 atoms, 384 k-points, bands at 4 k-points): 4 s on 4 vCPUs (AMD EPYC).", "Our DFT code, r²SCAN DFPT Γ-point phonons, permittivity and Born charges with their ground state (6 atoms, 243 k-points, further k-points of its own for the field's response): 36 s on 4 vCPUs (Intel Xeon 6975P-C).", "pydefect, finite-size charge corrections, 7 runs: 2 to 3 s each on 4 vCPUs (AMD EPYC), summing to 18 s.", "Its runs, timed or not, include those on the perfect crystal, and the semilocal search for the defect's structures."]}}